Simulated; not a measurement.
{"formula": "BiNbSe", "space_group": "C2/m", "property": "orbital make-up of the electronic states", "method": {"name": "r²SCAN, with Löwdin's projections of the states", "program": "our DFT code", "known_error": "In our tests on 61 crystals, our DFT code and VASP agreed within 0.05 eV on a centre and 1 point on a share nine times in ten, but another choice of orbitals often changes a share by 10 to 60% of itself, and typically moves a centre by 0.1 eV, or by 0.3 for an early metal's d and 0.7 for a metal's p."}, "notes": ["Our DFT code projects the states on free atoms' orbitals, made orthogonal by Löwdin's method, and our own script averages over energy, so counts and shares are approximate.", "A shell's centre is the mean energy of the middle 80% of its filled states, over all its element's atoms, and its marks are the means around their 10% and 90% points. Its count includes its share of the bonds, so a formally empty shell has one too.", "Energies are from the Fermi level, and states are counted down to −17 eV. A shell may have gaps between its marks, so its centre is a mean and needn't be a level. Weight in a distant band can pull a mark far out, and the centre too.", "Densities of states are of both spins, and are converged to about 5%, except beside narrow peaks and in dips. Those at the Fermi level are averaged over about 0.1 eV, so beside a steep edge they take in its tail.", "The rest of the states lies in shells that aren't named, such as most elements' outer s, or in no orbital, as between the atoms. Most metals' empty p shells aren't projected on, so their neighbours' counts and shares take in part of that weight.", "These states are calculated without spin–orbit coupling, which would split Bi 6p and Se 4p."], "values": {"filled_shells": {"Bi 6s": {"electrons_per_atom": 1.8, "centre_eV": -11.15, "lower_mark_eV": -12.6, "upper_mark_eV": -7.5}, "Bi 6p": {"electrons_per_atom": 3.1, "centre_eV": -2.89, "lower_mark_eV": -6.8, "upper_mark_eV": -1.0}, "Nb 4d": {"electrons_per_atom": 4.3, "centre_eV": -2.55, "lower_mark_eV": -7.0, "upper_mark_eV": -0.6}, "Se 4p": {"electrons_per_atom": 4.4, "centre_eV": -4.11, "lower_mark_eV": -5.7, "upper_mark_eV": -1.9}}, "states_at_the_fermi_level_per_eV_per_atom": 0.35, "mean_states_per_eV_per_atom_in_ranges_from_the_fermi_level": {"−1.5 to 0 eV": 0.54, "−0.3 to 0 eV": 0.37, "0 to 0.3 eV": 0.36, "0 to 1.5 eV": 0.54}, "shares_at_the_fermi_level_percent": {"Nb 4d": 46, "Bi 6p": 35, "Se 4p": 10, "Bi 6s": 5, "the rest": 3}, "states_at_the_fermi_level_per_eV_per_atom_of_its_element": {"Bi 6s": 0.056, "Bi 6p": 0.37, "Nb 4d": 0.48, "Se 4p": 0.11}}, "structure": {"cell": {"a": 15.788, "b": 3.442, "c": 5.332, "beta": 94.52}, "sites": [["Bi", "4i", 0.0492, 0, 0.2609], ["Nb", "4i", 0.2905, 0, 0.6884], ["Se", "4i", 0.3248, 0, 0.2176]], "relaxed_in": "r²SCAN", "starting_structure": "a calculated one from the Alexandria database"}, "ground_state": {"method": "r²SCAN", "program": "our DFT code", "energy_above_hull_meV_per_atom": 81, "magnetic_order": "none"}, "notes_on_the_results": {"notes": ["Within 1.5 eV of the Fermi level the density of states, per eV and atom and averaged over about 0.1 eV, is highest (1.23) at +1.45 eV. Within 1.5 eV of the Fermi level it is lowest (0.30) at +0.50 eV."]}, "run_times": {"this_property": ["Our DFT code, r²SCAN single point with density of states (6 atoms, 847 k-points, 5,200-point k-mesh for the density of states): 52 s on 16 vCPUs (AMD EPYC)."]}}